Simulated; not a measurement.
{"formula": "CdTe", "space_group": "I4/m", "property": "orbital make-up of the electronic states", "method": {"name": "r²SCAN+rVV10, with Löwdin's projections of the states", "program": "our DFT code", "known_error": "In our tests on 61 crystals, our DFT code and VASP agreed within 0.05 eV on a centre and 1 point on a share nine times in ten, but another choice of orbitals often changes a share by 10 to 60% of itself, and typically moves a centre by 0.1 eV, or by 0.3 for an early metal's d and 0.7 for a metal's p."}, "notes": ["Our DFT code projects the states on free atoms' orbitals, made orthogonal by Löwdin's method, and our own script averages over energy, so counts and shares are approximate.", "A shell's centre is the mean energy of the middle 80% of its filled states, over all its element's atoms, and its marks are the means around their 10% and 90% points. Its count includes its share of the bonds, so a formally empty shell has one too.", "In our tests against measurement (in arXiv:1505.05245 and arXiv:2007.11150), r²SCAN put the d states of Zn and Cd 1.6 to 3.2 eV too high.", "Energies are from the valence-band top, and states are counted down to −17 eV. A shell may have gaps between its marks, so its centre is a mean and needn't be a level. Weight in a distant band can pull a mark far out, and the centre too.", "The shares of the highest filled and the lowest empty state are means over any states that are degenerate with them. Those within 0.3 eV can differ, since a flatter band nearby can outweigh that state.", "These states are calculated without spin–orbit coupling, which would split Te 5p.", "The remaining notes are on the crystal's structure and ground state.", "The gap in r²SCAN+rVV10 is typically 20 to 30% too narrow, by our tests.", "With spin–orbit coupling a gap in r²SCAN+rVV10 is usually too narrow, so it needn't be nearer the real one than the gap without."], "caution": "Some of these results are doubtful; see the notes after them.", "structure": {"cell": {"a": 11.966, "c": 4.562}, "sites": [["Cd", "8h", 0.1246, 0.3067, 0], ["Te", "8h", 0.1043, 0.7297, 0]], "relaxed_in": "r²SCAN+rVV10", "starting_structure": "a calculated one from the Alexandria database"}, "values": {"filled_shells": {"Cd 4d": {"electrons_per_atom": 10.0, "centre_eV": -8.42, "lower_mark_eV": -8.6, "upper_mark_eV": -8.0}, "Te 5s": {"electrons_per_atom": 1.9, "centre_eV": -10.73, "lower_mark_eV": -11.2, "upper_mark_eV": -7.2}, "Te 5p": {"electrons_per_atom": 5.1, "centre_eV": -1.93, "lower_mark_eV": -4.3, "upper_mark_eV": -0.7}}, "shares_within_0.3_eV_of_the_valence_band_top_percent": {"Te 5p": 93, "Cd 4d": 4, "the rest": 3}, "shares_within_0.3_eV_of_the_conduction_band_bottom_percent": {"Te 5s": 20, "Te 5p": 16, "the rest": 63}, "shares_of_the_highest_filled_state_percent": {"Te 5p": 94, "Cd 4d": 4, "the rest": 1}, "shares_of_the_lowest_empty_state_percent": {"Te 5s": 23, "Te 5p": 9, "the rest": 68}}, "ground_state": {"method": "r²SCAN+rVV10", "program": "our DFT code", "energy_above_hull_meV_per_atom": 138, "magnetic_order": "none"}, "notes_on_the_results": {"notes": ["The rest of the states lies in shells that aren't named, such as most elements' outer s, or in no orbital, as between the atoms. At the conduction-band bottom it is so large that the named shells are a poor description. Most metals' empty p shells aren't projected on, so their neighbours' counts and shares take in part of that weight.", "The remaining notes are on the crystal's structure and ground state.", "The crystal lies 138 meV per atom above another structure of this formula, a measured one (COD 9008840) in space group F-43m."]}, "run_times": {"this_property": ["Our DFT code, r²SCAN+rVV10 single point with density of states (8 atoms, 6×6×6 k-mesh, 13×13×13 k-mesh for the density of states): 77 s on 16 vCPUs (Intel Xeon)."]}}